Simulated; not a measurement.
{"formula": "CaCu2SiSe4", "space_group": "I-42m", "property": "band gap", "method": {"name": "HSE06, without phonons or spin–orbit coupling, but for the values that name the coupling", "program": "dft", "known_error": "In our tests on 80 compounds of Cu or Ag, HSE06 missed the measured gap by 0.35 eV on average, and was usually too narrow."}, "notes": ["Coordinates of k are in the reciprocal axes of the conventional cell."], "structure": {"cell": {"a": 6.155, "c": 9.747}, "sites": [["Ca", "2a", 0, 0, 0], ["Cu", "4d", 0, 0.5, 0.25], ["Si", "2b", 0, 0, 0.5], ["Se", "8i", 0.2103, 0.2103, 0.3605]], "relaxed_in": "r²SCAN", "starting_structure": "a calculated one from the Alexandria database"}, "values": {"band_gap_eV": 2.32, "gap_type": "indirect", "valence_top_at": "zone-boundary point k = (0.5, 0.5, 0)", "conduction_bottom_at": "Γ", "least_direct_gap_eV": 2.48, "least_direct_gap_at": "Γ", "band_gap_with_spin_orbit_eV": 2.32}, "ground_state": {"method": "r²SCAN", "program": "dft", "energy_above_hull_meV_per_atom": 64, "band_gap_eV": 1.54, "magnetic_order": "none"}, "notes_on_the_results": {"notes": ["Spin–orbit coupling doesn't change the gap in r²SCAN on this structure, and so is taken not to change HSE06's."]}, "run_times": {"this_property": ["HSE06 single point with band energies (8 atoms, 75 k-points, bands at 5 k-points): 38 s on 16 vCPUs (AMD EPYC).", "r²SCAN+SOC single point with band energies (8 atoms, 75 k-points, with a search for the band edges over many further k-points): 30 s on 16 vCPUs (AMD EPYC).", "Together these used 18 vCPU-minutes.", "Of these, the runs added for a study of the band edges with spin–orbit coupling (methods run: r²SCAN+SOC) used 8.0 vCPU-minutes.", "A calculation may also rest on runs that weren't added for it."]}}